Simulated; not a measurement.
{"fragment": "CH3CH(CH3)NCHCH", "formula": "C5H9N", "face": "Ni₂Al₃(10-11)", "about": "Part of a network of reactions for the thermal atomic layer deposition of Ni2Al3 on itself. The slab was cut from the crystal at rev-vdW-DF2's lattice (a = 4.023, c = 4.895 Å), and is 8.5 Å thick, with its lowest 56% of atoms held and Al outermost. In rev-vdW-DF2 it had the lowest surface energy of 27 endings of 9 low-index faces that aren't polar, each in its smallest cell, at chemical potentials midway between those of the film's equilibria with its two neighbouring solids. In rev-vdW-DF2's tests of this slab with Cl, CO and an adatom, a finer k-mesh than the energies' moved an energy of adsorption by up to 0.01 eV (0.9%), a wider cell (where the site was the same) by 0.01 eV (0.9%), and more held layers by 0.04 eV (2.9%), where the percentages are of those energies' mean size.", "method": "Plane-wave PAW DFT. rev-vdW-DF2 made the structures and vibrations, from starts that learned potentials proposed, and r²SCAN+rVV10, optB88-vdW and RPBE are single points on those structures. optB88-vdW is close kin to rev-vdW-DF2, so their agreement shows little, and RPBE has no dispersion, so it binds large fragments too weakly. A star marks what is adsorbed. Each fragment is alone in its cell on a clean face, where a film that grows is crowded and rough. Energies are electronic, with no zero-point energy unless they say so. The slab is Al60Ni30, with its lowest 50 atoms held, in a cell of 1.21 nm² by 27.5 Å, with a dipole correction. Its k-mesh is 2×2 shifted for structures and 3×3 for energies, which are extrapolated from a Gaussian smearing of 0.2 eV. Each energy had a search for lower electronic states. rev-vdW-DF2's also tested for a magnet, and the other methods have spin only where it found one. Free molecules and solids were relaxed in rev-vdW-DF2 too, in cells and meshes of their own, and each method has one cutoff for them and the slab. Atoms count as bonded within 1.22 times the sum of their covalent radii plus 0.1 Å, and hollows of different stacking aren't told apart. Wavenumbers are with the slab held still, so by the reduced mass the stretch of a bond to one of its atoms is too low, by up to about half where that atom is much the lighter.", "search": "The learned potential PET-MAD relaxed 112 starts, which were made by docking it at random sites. It then tried 96 changes to the lowest. Another learned potential relaxed 144 more starts. DFT relaxed 5 of the proposed structures.", "known_errors": ["Against 9 binding energies of H, O and small molecules on Ru, Rh and Ir, derived from measurements, the mean absolute error was 0.33 eV (29% of the mean size) in rev-vdW-DF2, 0.49 (43%) in r²SCAN+rVV10, 0.33 (29%) in optB88-vdW and 0.29 (25%) in RPBE. In rev-vdW-DF2, all of them were too strong. RPBE's error is mostly that of NH₃ and two alkanes, which it binds too weakly or not at all. In rev-vdW-DF2, 7 differences between them of over 0.2 eV (0.61 on average) were 25% off, and 100% had the right sign. So rev-vdW-DF2 missed our pass mark (0.2 eV and 25%, with differences under 50% off and 85% right in sign). Trends between faces are barely tested. No measured case had a halogen, a precursor or a large ligand, or was on Mo or a compound.", "A random 75 early fragments were searched again, about three times as hard and from another seed. In rev-vdW-DF2 that found a state over 0.1 eV lower (3% of a mean formation energy) in 6 of them, by at most 0.8 eV. The larger ones among them had had about 50 to 65 starts on PET-MAD, where later ones have 112."], "first_starts_that_became_something_else_on_PET-MAD": {"cyclo[CHCHN(CH(CH3)2)]*": 2}, "formation_energy_eV": {"reaction": "5 CH4(g) + NH3(g) → CH3CH(CH3)NCHCH* + 7 H2(g)", "rev-vdW-DF2": 2.74, "r²SCAN+rVV10": 3.3, "optB88-vdW": 2.55, "RPBE": 4.38, "range": "1.83 eV, 56% of their mean size (0.75 eV without RPBE)", "signs": "agree"}, "in_rev-vdW-DF2": {"bonded": "C to 2 Al; N to 1 Al", "bonds_to_the_slab_Å": {"C1–Al(s)": [2.06, 2.13], "N5–Al(s)": [1.94]}, "own_bonds_Å": {"C1–C3": 1.42, "C3–N5": 1.33, "N5–C6": 1.49, "C6–C8": 1.53, "C6–C12": 1.53}, "bader_charge_e": -1.61, "bader_charges_e": {"C1": -1.07, "C3": 0.51, "N5": -1.38, "C6": 0.33, "C8": 0.02, "C12": 0.02}, "work_function_eV": {"clean": 3.87, "with_it": 3.45}, "largest_move_of_a_slab_atom_Å": 0.53, "poses_and_their_eV_above_it_on_the_structures_mesh": [["C to 2 Al; N to 1 Al", 0.0], ["C to 2 Al; N to 1 Al", 0.11], ["C to 2 Al; N to 1 Al", 0.23]], "structure_Å": "C1 0.00 0.00 1.78; H2 0.88 0.07 2.45; C3 -1.20 0.03 2.54; H4 -1.12 -0.07 3.63; N5 -2.44 0.20 2.08; C6 -3.54 0.25 3.07; H7 -4.47 0.30 2.47; C8 -3.63 -1.02 3.91; H9 -4.54 -1.00 4.53; H10 -3.67 -1.91 3.26; H11 -2.77 -1.13 4.59; C12 -3.47 1.52 3.92; H13 -2.58 1.53 4.55; H14 -4.36 1.60 4.57; H15 -3.44 2.41 3.27; Al(s) 0.41 -1.44 0.27; Al(s) -0.04 1.21 0.12; Al(s) -2.87 0.31 0.19"}, "run_times": ["a search for a fragment's poses with the learned potential PET-MAD (105 atoms): 1,020 s on 16 vCPUs (Intel Xeon).", "relaxations with a learned potential, and not DFT (105 atoms): 13 s on one shared H100.", "rev-vdW-DF2 relaxation of a slab, 6 runs (90 to 105 atoms): 31 to 424 s each on 16 vCPUs (AMD EPYC, Intel Xeon).", "rev-vdW-DF2 single point on a slab, with a search for lower electronic states, 3 runs (90 to 105 atoms): 22 to 587 s each on 16 vCPUs (AMD EPYC, Intel Xeon).", "r²SCAN+rVV10 single point on a slab, with a search for lower electronic states, 2 runs (90 to 105 atoms): 209 to 314 s each on 16 vCPUs (Intel Xeon).", "optB88-vdW single point on a slab, with a search for lower electronic states, 2 runs (90 to 105 atoms): 82 to 123 s each on 16 vCPUs (Intel Xeon).", "RPBE single point on a slab, with a search for lower electronic states, 2 runs (90 to 105 atoms): 51 to 205 s each on 16 vCPUs (Intel Xeon).", "rev-vdW-DF2 force constants of an adsorbate by finite differences in the DFT code, 3 runs (105 atoms): 472 to 636 s each on 16 vCPUs (AMD EPYC, Intel Xeon)."]}